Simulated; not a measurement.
{"formula": "KN3", "space_group": "I4/mcm", "property": "relaxed structure and ground state", "method": {"name": "r²SCAN+D3", "program": "dft", "in_general": "The crystal is relaxed with density functional theory in a plane-wave PAW code, using r²SCAN+D3, with spin. That is r²SCAN, a meta-GGA functional, with the D3(BJ) correction for dispersion forces. DFT starts from a learned potential's guess (PET-MAD or PET-OMat) where that lies near the starting structure, and from the starting structure too where the guess goes far. A few collinear magnetic orders are tried wherever a moment survives, and the relaxation keeps the starting symmetry unless such an order lowers it. All this is at 0 K, for perfectly ordered crystals, without zero-point energy, spin–orbit coupling or a Hubbard U. D3 adds an attraction between pairs of atoms, whose strength goes by their elements and their numbers of neighbours. It is used with Becke–Johnson damping and without its three-body term. D4 has one, but its pair terms differ too, since they depend on charges and have other fitted numbers. In the binding between layers, chains or molecules, that difference outweighed the triples in about half of 38 crystals that we compared. For some elements the pairs' strength can change abruptly with the number of neighbours, which put steps of up to 75 meV per atom in the energies of their measured crystals as we scaled the cells. Such steps turned up with Cr, Mn, Fe, Co, Ni, Ge, Mo, Tc, Ru, Pd, In, Sn, W, Re, Tl and Pb, though seldom with some of them.", "caveats": ["r²SCAN makes azides too stable beside N₂. In our tests without dispersion, 11 metal azides all came out below their measured formation enthalpies (Gray and Waddington, 1956, Proc. R. Soc. Lond. A 235, 106), by 0.5 to 1.1 eV for each N₃ group. So an azide can seem stable though the real one would release energy by giving off N₂."]}, "notes": ["r²SCAN makes azides too stable beside N₂. In our tests without dispersion, 11 metal azides all came out below their measured formation enthalpies (Gray and Waddington, 1956, Proc. R. Soc. Lond. A 235, 106), by 0.5 to 1.1 eV for each N₃ group. So an azide can seem stable though the real one would release energy by giving off N₂."], "structure": {"cell": {"a": 6.066, "c": 6.92}, "sites": [["K", "4a", 0, 0, 0.25], ["N", "4d", 0, 0.5, 0], ["N", "8h", 0.137, 0.637, 0]], "relaxed_in": "r²SCAN+D3", "starting_structure": "a measured one from the Crystallography Open Database", "before_relaxation": {"space_group": "I4/mcm", "cell": {"a": 6.094, "c": 7.056}, "sites": [["K", "4a", 0, 0, 0.25], ["N", "4d", 0, 0.5, 0], ["N", "8h", 0.133, 0.633, 0]]}}, "values": {"volume_Å3_per_atom": 15.91, "density_g_per_cm3": 2.12, "formation_energy_eV_per_atom": -0.239, "band_gap_eV": 4.7, "least_direct_gap_eV": 4.7, "magnetic_order": "none"}, "measured": ["Measured at an unlisted temperature: a = 6.094 Å and c = 7.056 Å (Frevel, Journal of the American Chemical Society, 1936; COD 1010391). Cells that old were often given in kX units, and so may be 0.2% too short. The relaxed volume is 2.8% smaller. In the measured cell, the relaxed fractional coordinates put every atom within 0.04 Å of its measured place."], "notes_on_the_results": {"notes": ["Relaxed KN₃: space group I4/mcm, 8 atoms in the primitive cell, 15.91 Å³ per atom, 2.12 g/cm³", "Neighbours: K has 8 N at 2.92 Å [KN₈ square antiprism; 8 more N at 3.49 Å]. N1 has 2 N at 1.18 Å (180° apart). N2 has 1 N at 1.18 Å and 4 K at 2.92 Å. The shortest K–K distance is 3.46 Å.", "Formation energy: −0.239 eV per atom, from bcc K (space group Im-3m) and N₂ molecules.", "Magnetism: no moments survive from a start with parallel spins.", "Band gap (r²SCAN+D3): 4.70 eV, direct, at the zone-boundary point k = (0, 0, 1). Here k is in the reciprocal axes of the conventional cell."]}, "run_times": {"this_calculation": ["r²SCAN+D3 single point, 2 runs (8 atoms): 3 s (7×7×7 k-mesh) and 9 s (4×4×4 k-mesh, spin-polarised) on 4 vCPUs (Intel Xeon).", "r²SCAN+D3 relaxation (8 atoms, 4×4×4 k-mesh, 5 steps): 7 s on 4 vCPUs (AMD EPYC).", "r²SCAN+D3 single point with band energies, 2 runs (8 atoms, 4×4×4 k-mesh): 2 s (bands at 8 k-points) and 3 s (bands at 57 k-points) on 4 vCPUs (AMD EPYC).", "s-dftd3, D3 dispersion energies at several volumes (8 atoms): 1 s on 4 vCPUs (AMD EPYC).", "Together these used 1.7 vCPU-minutes."]}}